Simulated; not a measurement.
{"formula": "K2Mg3S4", "space_group": "P2/c", "property": "relaxed structure and formation energy", "method": {"name": "r²SCAN+rVV10", "program": "dft", "known_error": "On compounds with a large volume per atom in our tests, it missed measured formation enthalpies by 0.06 eV per atom and volumes by 1.7% on average. Its competing phases and elements may have used any of our builds. Put on one zero, their energies agreed within 0.13 meV per atom in nine of ten, but about one magnetic run in fifty ended in another state."}, "notes": ["A learned potential took the relaxation's first steps, and DFT finished it. No distortion of lower symmetry was looked for, except any that an order of spins or orbitals brings, so the crystal may be unstable against one.", "The hull is built from a list of measured and predicted phases of these elements, in the same method. Most of those were relaxed by a learned potential and then loosely by DFT, which in a few left the potential's cell as it was.", "A label such as K1 counts that element's sites, in the structure's order.", "The formation energy is relative to bcc K, hcp Mg and orthorhombic S₈.", "Our list of phases has no other structure of this formula, so none was compared.", "The gap in r²SCAN+rVV10 is typically 20 to 30% too narrow, by our tests."], "values": {"formation_energy_eV_per_atom": -1.581, "energy_above_hull_meV_per_atom": 20, "cohesive_energy_eV_per_atom": 3.76, "band_gap_eV": 3.76, "gap_is_direct": false, "least_direct_gap_eV": 3.9, "density_g_per_cm3": 2.08, "volume_Å3_per_atom": 24.72, "magnetic_order": "none", "dimensions_of_bonding": 3, "is_polar": false, "nearest_neighbours_Å": {"Mg–S": 2.41, "K–S": 3.29}, "neighbours": {"K1": "8 S at 3.29 to 3.75 Å [KS₈ cube]", "K2": "8 S at 3.29 to 3.73 Å [KS₈ cube]", "Mg1": "4 S at 2.43 Å [MgS₄ tetrahedron, angles 105 to 116°]", "Mg2": "4 S (2 at 2.41 and 2 at 2.50 Å) [MgS₄ tetrahedron, angles 101 to 134°]", "S1": "3 Mg (1 at 2.41, 1 at 2.43 and 1 at 2.50 Å) and 4 K at 3.29 to 3.73 Å", "S2": "3 Mg (1 at 2.41, 1 at 2.43 and 1 at 2.50 Å) and 4 K at 3.29 to 3.75 Å"}, "shortest_distances_of_other_pairs_Å": {"Mg–Mg": 3.06, "K–Mg": 3.84}, "lowest_mixture_of_other_formulas": [{"formula": "K2MgS2", "space_group": "Ibam", "share_of_atoms": 0.556, "formation_energy_eV_per_atom": -1.523, "structure_is_by_analogy": true}, {"formula": "MgS", "space_group": "Fm-3m", "share_of_atoms": 0.444, "formation_energy_eV_per_atom": -1.699, "structure_is_from": "the Materials Project"}], "energy_above_that_mixture_meV_per_atom": 20}, "structure": {"cell": {"a": 7.293, "b": 5.985, "c": 11.008, "beta": 112.14}, "sites": [["K", "2a", 0, 0, 0], ["K", "2e", 0, 0.4983, 0.25], ["Mg", "2f", 0.5, 0.7506, 0.25], ["Mg", "4g", 0.4993, 0.25, 0.0294], ["S", "4g", 0.2887, 0.0329, 0.8319], ["S", "4g", 0.2886, 0.4656, 0.5624]], "relaxed_in": "r²SCAN+rVV10", "before_relaxation": {"source": "a calculated one from the Open Quantum Materials Database", "space_group": "P2/c", "cell": {"a": 7.356, "b": 6.045, "c": 11.147, "beta": 112.19}, "sites": [["K", "2a", 0, 0, 0], ["K", "2e", 0, 0.493, 0.25], ["Mg", "2f", 0.5, 0.7508, 0.25], ["Mg", "4g", 0.4989, 0.25, 0.0283], ["S", "4g", 0.2909, 0.0332, 0.833], ["S", "4g", 0.2909, 0.4648, 0.5625]]}}, "notes_on_the_results": {"notes": ["Through its 4 S, Mg1 shares edges with 2 Mg, and corners with 4 Mg (Mg–S–Mg 105 to 106°). Through its 4 S, Mg2 shares edges with 3 Mg, and corners with 2 Mg (Mg–S–Mg 105 to 106°). That count leaves out K.", "The relaxed crystal is itself among the listed phases, one from OQMD.", "No moments survive from a start with parallel spins.", "The band gap is indirect, from a point near k = (0, 0.33, 0) to Γ. The least direct gap lies at Γ. Here k is in the reciprocal axes of the conventional cell."]}, "run_times": {"relaxation_and_ground_state": ["The learned potential PET-MAD, first guess at the structure, which DFT may not use (18 atoms): 10 s on 4 vCPUs (Intel Xeon).", "r²SCAN+rVV10 single point, 2 runs (18 atoms): 13 s (24 k-points, spin-polarised) and 25 s (96 k-points) on 4 vCPUs (Intel Xeon 6975P-C).", "r²SCAN+rVV10 relaxation (18 atoms, 24 k-points, 5 steps): 12 s on 4 vCPUs (Intel Xeon 6975P-C).", "r²SCAN+rVV10 single point with band energies, 2 runs (18 atoms, 24 k-points): 19 s (bands at 64 k-points) and 23 s (bands at 15 k-points) on 4 vCPUs (Intel Xeon).", "Together these used 6.8 vCPU-minutes."]}}